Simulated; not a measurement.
{"formula": "Ni2PdPtSi2", "space_group": "P4mm", "property": "relaxed structure and formation energy", "method": {"name": "r²SCAN", "program": "our DFT code", "known_error": "On alloys and other crystals with few anions or none in our tests, it missed measured formation enthalpies by 0.05 eV per atom and volumes by 1.5% on average. Its competing phases and elements may have used any of our builds. Put on one zero, their energies agreed within 0.13 meV per atom in nine of ten, but about one magnetic run in fifty ended in another state."}, "notes": ["A learned potential took the relaxation's first steps, and DFT finished it. No distortion of lower symmetry was looked for, except any that an order of spins or orbitals brings, so the crystal may be unstable against one.", "The values with spin–orbit coupling rest on a further run, with no atom moved. All the others leave it out. In our tests on six compounds, our DFT code and VASP differed by 0.01 eV per atom on average in the coupling's effect on the formation energy.", "The hull is built from a list of measured and predicted phases of these elements, in the same method. Most of those were relaxed by a learned potential and then loosely by DFT, which in a few left the potential's cell as it was.", "In our tests the cohesive energies of 22 transition metals missed by 0.4 eV per atom on average, and a compound carries its elements' errors in proportion.", "The states at the Fermi level are averaged over about 0.1 eV.", "A label such as Si1 counts that element's sites, in the structure's order.", "Our list of phases has no other structure of this formula, so none was compared."], "structure": {"cell": {"a": 3.541, "c": 6.026}, "sites": [["Ni", "2c", 0.5, 0, 0], ["Pd", "1a", 0, 0, 0.3649], ["Pt", "1b", 0.5, 0.5, 0.6362], ["Si", "1a", 0, 0, 0.7562], ["Si", "1b", 0.5, 0.5, 0.2422]], "relaxed_in": "r²SCAN", "before_relaxation": {"source": "a calculated one from the Open Quantum Materials Database", "space_group": "P4mm", "cell": {"a": 3.561, "c": 6.095}, "sites": [["Ni", "2c", 0.5, 0, 0], ["Pd", "1a", 0, 0, 0.3638], ["Pt", "1b", 0.5, 0.5, 0.636], ["Si", "1a", 0, 0, 0.7556], ["Si", "1b", 0.5, 0.5, 0.2425]]}}, "values": {"formation_energy_eV_per_atom": -0.659, "energy_above_hull_meV_per_atom": 0, "cohesive_energy_eV_per_atom": 5.4, "band_gap_eV": 0.0, "states_at_fermi_level_per_eV_per_atom": 0.13, "unenhanced_sommerfeld_coefficient_mJ_per_K2_per_mol_of_atoms": 0.31, "density_g_per_cm3": 10.44, "volume_Å3_per_atom": 12.59, "magnetic_order": "none", "formation_energy_with_spin_orbit_eV_per_atom": -0.646, "band_gap_with_spin_orbit_eV": 0.0, "states_at_fermi_level_with_spin_orbit_per_eV_per_atom": 0.13, "dimensions_of_bonding": 3, "is_polar": true, "nearest_neighbours_Å": {"Ni–Si": 2.29, "Pd–Si": 2.36, "Pt–Si": 2.37}, "neighbours": {"Ni": "4 Si (2 at 2.29 and 2 at 2.30 Å), 4 Ni at 2.50 Å, 2 Pt at 2.82 Å and 2 Pd at 2.82 Å [cuboctahedron]", "Pd": "5 Si (1 at 2.36 and 4 at 2.61 Å), 4 Ni at 2.82 Å and 4 Pt at 2.99 Å", "Pt": "5 Si (1 at 2.37 and 4 at 2.61 Å), 4 Ni at 2.82 Å and 4 Pd at 2.99 Å", "Si1": "4 Ni at 2.30 Å, 1 Pd at 2.36 Å and 4 Pt at 2.61 Å", "Si2": "4 Ni at 2.29 Å, 1 Pt at 2.37 Å and 4 Pd at 2.61 Å"}, "shortest_distances_of_other_pairs_Å": {"Pd–Pd": 3.54, "Pt–Pt": 3.54, "Si–Si": 3.54}, "lowest_mixture_of_other_formulas": [{"formula": "NiPdSi", "space_group": "P4/nmm", "share_of_atoms": 0.5, "formation_energy_eV_per_atom": -0.648, "structure_is_by_analogy": true}, {"formula": "NiPtSi", "space_group": "P4/nmm", "share_of_atoms": 0.5, "formation_energy_eV_per_atom": -0.656, "structure_is_from": "OQMD"}], "energy_above_that_mixture_meV_per_atom": -7}, "notes_on_the_results": {"notes": ["The formation energy is relative to ferromagnetic fcc Ni, fcc Pd (ferromagnetic in r²SCAN, unlike the real metal; the moments lower that metal by about 10 meV per Pd atom), fcc Pt and diamond Si.", "The relaxed crystal is itself among the listed phases, one from OQMD.", "No lower state came from starting with parallel spins."]}, "run_times": {"relaxation_and_ground_state": ["The learned potential PET-OMat, first guess at the structure, which DFT may not use (6 atoms): 9 s on 4 vCPUs (AMD EPYC).", "Our DFT code, r²SCAN single point, 5 runs (6 atoms): from 7 s (392 k-points, light settings) to 14 s (1,152 k-points) on 4 vCPUs (AMD EPYC), summing to 50 s.", "Our DFT code, r²SCAN relaxation (6 atoms, 486 k-points, 6 steps): 16 s on 4 vCPUs (AMD EPYC).", "Our DFT code, r²SCAN relaxation (6 atoms, 1,152 k-points, 4 steps): 10 s on 16 vCPUs (AMD EPYC).", "Our DFT code, r²SCAN single point with band energies (6 atoms, 576 k-points, bands at 270 k-points): 21 s on 4 vCPUs (AMD EPYC).", "Our DFT code, r²SCAN single point with density of states (6 atoms, 256 k-points, 2,048-point k-mesh for the density of states): 15 s on 4 vCPUs (AMD EPYC).", "Our DFT code, r²SCAN+SOC single point with density of states (6 atoms, 256 k-points, 2,048-point k-mesh for the density of states): 17 s on 16 vCPUs (AMD EPYC).", "Together these used 15 vCPU-minutes."]}}